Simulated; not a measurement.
{"formula": "Er6Co2Ga", "space_group": "Immm", "property": "Bader charges", "method": {"name": "r²SCAN, with Bader's analysis of the density", "program": "our DFT code", "known_error": "In our tests on ten compounds of lanthanides with 4f in the core, our DFT code's charge on the lanthanide was 0.03 to 0.08 e higher than VASP's, and no other element's differed by more."}, "notes": ["Sites are numbered by element in the order of the structure's list, and are given only where an element's atoms differ by 0.05 e or more.", "A Bader charge is not an oxidation state: in a salt it's usually smaller, and in an alloy it also counts how the atoms share the space.", "Our own script averages the atoms' charges, and gives any maximum of the density on a bond between two like atoms of a non-metal or metalloid to those atoms.", "Electrons between the atoms, as in an electride, count as an atom's unless the density has a maximum there.", "The remaining notes are on the crystal's structure and ground state.", "Er is calculated as trivalent, with its 4f electrons held in the core, so their moment and levels are left out. Its PAW file is pslibrary's, regenerated with an added f projector that was set by agreement with VASP.", "r²SCAN puts the magnetic metals Cr, Fe and Co too low in energy beside many of their compounds, so one that has been made can seem unstable, most of all where that element is among its competing phases.", "r²SCAN can give a metal moments that are too large, or that the real one lacks, and can choose the wrong order."], "caution": "The crystal's structure or ground state is in some doubt; see the notes after the results.", "values": {"mean_charges_e": {"Er": 0.96, "Co": -1.81, "Ga": -2.14}, "charges_of_unlike_sites_e": {"Er1": 0.76, "Er2": 1.03, "Er3": 1.09, "Co1": -1.72, "Co2": -1.9, "Ga1": -2.24, "Ga2": -2.04}, "mean_basin_volumes_Å3": {"Er": 21.3, "Co": 23.3, "Ga": 35.2}}, "structure": {"cell": {"a": 9.224, "b": 9.359, "c": 9.703}, "sites": [["Er", "8l", 0, 0.2957, 0.2308], ["Er", "8m", 0.1993, 0, 0.182], ["Er", "8n", 0.2847, 0.316, 0], ["Co", "4g", 0, 0.1218, 0], ["Co", "4i", 0, 0, 0.3878], ["Ga", "2b", 0, 0.5, 0.5], ["Ga", "2d", 0.5, 0, 0.5]], "relaxed_in": "r²SCAN", "starting_structure": "a calculated one from the Materials Project"}, "ground_state": {"method": "r²SCAN", "program": "our DFT code", "energy_above_hull_meV_per_atom": 15, "magnetic_order_without_4f_moments": "ferrimagnetic", "kind_of_order_is_decided_in_this_method": false}, "notes_on_the_results": {"notes": ["The remaining notes are on the crystal's structure and ground state.", "The magnetic order is undecided, since the lowest states are too close to rank with confidence."]}, "run_times": {"this_property": ["Our DFT code, r²SCAN single point with Bader charges (18 atoms, 6×6×6 k-mesh, spin-polarised): 2.3 min on 16 vCPUs (AMD EPYC)."]}}